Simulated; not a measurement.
{"material": "amorphous Hf₀.₆Sr₀.₄O₁.₆ on 4H-SiC", "family": "amorphous insulators on GaN and silicon carbide", "design": {"channel": "4H-SiC", "host": "Hf", "guest": "Sr", "share": 0.4, "nitrogen": 0}, "what": "one periodic stack of amorphous Hf₀.₆Sr₀.₄O₁.₆ and 4H-SiC(0001), with two interfaces", "formula": "Hf21Sr14C120H24O68Si120", "method": "Quenched from the melt with the learned potential PET-MAD, and partly relaxed in r²SCAN with the channel's inner planes held. The barriers use this stack's line-up, HSE06 edges for the channel, and dielectric-dependent PBE0 edges for the vibrating glass. The channel is two mirrored halves, whose backs are capped with hydrogen and face each other across a gap.", "check_against_measurements": {"summary": "Barriers for holes were compared with 18 photoemission values from three groups, mostly of simple oxides on GaN. A change of insulator within one group's values was 0.63 eV off, against 1.03 eV for predicting no change, but among the metal oxides alone it was hardly better than predicting no change. Barriers for electrons failed the same check (1.6 eV off, no better than no change), and oxynitrides, the interface's own dipole and the other properties are unchecked.", "properties": {"barrier for holes": {"bar": "missed, with an error in a change of 0.63 eV, where 0.5 was allowed and predicting no change gives 1.03", "least_change_taken_as_resolved": "0.65 eV"}}, "failed": {"barrier for electrons": "an error in a change of 1.63 eV, against a bar of 0.50 and 1.60 for predicting no change"}}, "known_limit": "Against 12 measured cases on GaN and SiC, ten of this method's conduction edges were within about 0.8 eV, as often high as low. MgO's was about 3 eV too low, and that of an oxide of Al and Ti 1.5 eV too high. So a change in the barrier for electrons between insulators was no better than predicting none.", "caveats": ["By our own rule, a cell is partly crystallised if its cations' strongest Bragg peak is over half a perfect crystal's. Glassy ones have 0.15 to 0.4 of it, and some lie between.", "The hybrid's gaps of these glasses can miss those of real films by about 2 eV either way. Silica's is 9.9 eV against a measured 8.9 (Afanas'ev and Stesmans, 2000), and MgO's barriers on GaN are 2.3 eV for holes and 0.1 for electrons, against a measured 1.2 and 2.8 (Supardan and colleagues, 2019)."], "against_photoemission": "This very pair wasn't compared. In the check's HfO₂ on 4H-SiC, the insulator's conduction edge over the channel's valence edge is 0.23 eV above one group's measured value, and the barrier for holes is 0.57 eV above one group's measured value. This design may miss by another amount.", "quench_ps": 13.8, "partly_crystallised": false, "strongest_bragg_peak_of_the_cations": 0.384, "barriers_ev": {"electrons": -0.005, "holes": 2.788}, "r2scan_gap_at_one_k_point_ev": 2.141, "largest_force_left_ev_angstrom": 0.085, "structure_from_learned_potential": {"lattice_angstrom": [[9.228, 5.328, 0.0], [-9.228, 5.328, 0.0], [0.0, 0.0, 45.954]], "sites_fractional": [["Si", 0.0004, 0.5024, 0.5985], ["Si", 0.1724, 0.8382, 0.5991], ["Si", 0.0018, 0.0021, 0.5973], ["Si", 0.168, 0.3373, 0.5958], ["Si", 0.3411, 0.6705, 0.5966], ["Si", 0.3354, 0.1715, 0.5966], ["Si", 0.5, 0.5031, 0.5937], ["Si", 0.6728, 0.8365, 0.5944], ["Si", 0.5019, 0.0053, 0.5973], ["Si", 0.6682, 0.339, 0.5958], ["Si", 0.8304, 0.6659, 0.5964], ["Si", 0.832, 0.1645, 0.5969], ["C", 0.1706, 0.6701, 0.5848], ["C", 0.3345, 0.0038, 0.5834], ["C", 0.1677, 0.1682, 0.5832], ["C", 0.3334, 0.5026, 0.5817], ["C", 0.5046, 0.839, 0.583], ["C", 0.4999, 0.3352, 0.5821], ["C", 0.6666, 0.6683, 0.5811], ["C", 0.838, 0.0027, 0.5822], ["C", 0.6681, 0.17, 0.5832], ["C", 0.8359, 0.5023, 0.5825], ["C", 0.0033, 0.8356, 0.5844], ["C", 0.9989, 0.3345, 0.5836], ["Si", 0.167, 0.6674, 0.5426], ["Si", 0.3331, 0.0004, 0.5421], ["Si", 0.1666, 0.1664, 0.5418], ["Si", 0.3329, 0.5006, 0.5411], ["Si", 0.5005, 0.8344, 0.5417], ["Si", 0.4998, 0.3331, 0.5412], ["Si", 0.6667, 0.6669, 0.5408], ["Si", 0.8346, 0.0006, 0.5413], ["Si", 0.667, 0.1672, 0.5419], ["Si", 0.8341, 0.5003, 0.5418], ["Si", 0.001, 0.8339, 0.5424], ["Si", 0.9993, 0.3337, 0.5421], ["C", 0.1667, 0.5, 0.528], ["C", 0.3333, 0.8333, 0.528], ["C", 0.1667, 1.0, 0.528], ["C", 0.3333, 0.3333, 0.528], ["C", 0.5, 0.6667, 0.528], ["C", 0.5, 0.1667, 0.528], ["C", 0.6667, 0.5, 0.528], ["C", 0.8333, 0.8333, 0.528], ["C", 0.6667, 1.0, 0.528], ["C", 0.8333, 0.3333, 0.528], ["C", 0.0, 0.6667, 0.528], ["C", 0.0, 0.1667, 0.528], ["Si", 0.1667, 0.5, 0.4868], ["Si", 0.3333, 0.8333, 0.4868], ["Si", 0.1667, 1.0, 0.4868], ["Si", 0.3333, 0.3333, 0.4868], ["Si", 0.5, 0.6667, 0.4868], ["Si", 0.5, 0.1667, 0.4868], ["Si", 0.6667, 0.5, 0.4868], ["Si", 0.8333, 0.8333, 0.4868], ["Si", 0.6667, 1.0, 0.4868], ["Si", 0.8333, 0.3333, 0.4868], ["Si", 0.0, 0.6667, 0.4868], ["Si", 0.0, 0.1667, 0.4868], ["C", 0.1667, 0.6667, 0.473], ["C", 0.3333, 0.0, 0.473], ["C", 0.1667, 0.1667, 0.473], ["C", 0.3333, 0.5, 0.473], ["C", 0.5, 0.8333, 0.473], ["C", 0.5, 0.3333, 0.473], ["C", 0.6667, 0.6667, 0.473], ["C", 0.8333, 0.0, 0.473], ["C", 0.6667, 0.1667, 0.473], ["C", 0.8333, 0.5, 0.473], ["C", 0.0, 0.8333, 0.473], ["C", 0.0, 0.3333, 0.473], ["Si", 0.1667, 0.6667, 0.432], ["Si", 0.3333, 0.0, 0.432], ["Si", 0.1667, 0.1667, 0.432], ["Si", 0.3333, 0.5, 0.432], ["Si", 0.5, 0.8333, 0.432], ["Si", 0.5, 0.3333, 0.432], ["Si", 0.6667, 0.6667, 0.432], ["Si", 0.8333, 0.0, 0.432], ["Si", 0.6667, 0.1667, 0.432], ["Si", 0.8333, 0.5, 0.432], ["Si", 0.0, 0.8333, 0.432], ["Si", 0.0, 0.3333, 0.432], ["C", 1.0, 0.5, 0.4184], ["C", 0.1667, 0.8333, 0.4184], ["C", 0.0, 0.0, 0.4184], ["C", 0.1667, 0.3333, 0.4184], ["C", 0.3333, 0.6667, 0.4184], ["C", 0.3333, 0.1667, 0.4184], ["C", 0.5, 0.5, 0.4184], ["C", 0.6667, 0.8333, 0.4184], ["C", 0.5, 1.0, 0.4184], ["C", 0.6667, 0.3333, 0.4184], ["C", 0.8333, 0.6667, 0.4184], ["C", 0.8333, 0.1667, 0.4184], ["Si", 1.0, 0.5, 0.3772], ["Si", 0.1667, 0.8333, 0.3772], ["Si", 0.0, 0.0, 0.3772], ["Si", 0.1667, 0.3333, 0.3772], ["Si", 0.3333, 0.6667, 0.3772], ["Si", 0.3333, 0.1667, 0.3772], ["Si", 0.5, 0.5, 0.3772], ["Si", 0.6667, 0.8333, 0.3772], ["Si", 0.5, 1.0, 0.3772], ["Si", 0.6667, 0.3333, 0.3772], ["Si", 0.8333, 0.6667, 0.3772], ["Si", 0.8333, 0.1667, 0.3772], ["C", 0.1667, 0.6667, 0.3635], ["C", 0.3333, 0.0, 0.3635], ["C", 0.1667, 0.1667, 0.3635], ["C", 0.3333, 0.5, 0.3635], ["C", 0.5, 0.8333, 0.3635], ["C", 0.5, 0.3333, 0.3635], ["C", 0.6667, 0.6667, 0.3635], ["C", 0.8333, 0.0, 0.3635], ["C", 0.6667, 0.1667, 0.3635], ["C", 0.8333, 0.5, 0.3635], ["C", 0.0, 0.8333, 0.3635], ["C", 0.0, 0.3333, 0.3635], ["H", 0.1667, 0.6667, 0.3402], ["H", 0.3333, 0.0, 0.3402], ["H", 0.1667, 0.1667, 0.3402], ["H", 0.3333, 0.5, 0.3402], ["H", 0.5, 0.8333, 0.3402], ["H", 0.5, 0.3333, 0.3402], ["H", 0.6667, 0.6667, 0.3402], ["H", 0.8333, 0.0, 0.3402], ["H", 0.6667, 0.1667, 0.3402], ["H", 0.8333, 0.5, 0.3402], ["H", 0.0, 0.8333, 0.3402], ["H", 0.0, 0.3333, 0.3402], ["Si", 0.998, 0.5033, 0.0017], ["Si", 0.1639, 0.836, 0.9991], ["Si", 0.997, 0.0048, 0.9973], ["Si", 0.1643, 0.3357, 0.0001], ["Si", 0.325, 0.6644, 0.001], ["Si", 0.3334, 0.174, 0.9972], ["Si", 0.5003, 0.5022, 0.0004], ["Si", 0.6642, 0.8304, 0.0002], ["Si", 0.4963, 0.9899, 0.9979], ["Si", 0.6653, 0.3323, 0.0], ["Si", 0.8285, 0.6604, 0.9997], ["Si", 0.8253, 0.1658, 0.9983], ["C", 0.1638, 0.6699, 0.0146], ["C", 0.3332, 0.0034, 0.0111], ["C", 0.1656, 0.1683, 0.0124], ["C", 0.3309, 0.5004, 0.0138], ["C", 0.4961, 0.8282, 0.0138], ["C", 0.4991, 0.3343, 0.0132], ["C", 0.6664, 0.6664, 0.014], ["C", 0.8298, 0.0005, 0.0127], ["C", 0.6591, 0.1622, 0.0129], ["C", 0.83, 0.4977, 0.0147], ["C", 0.9957, 0.8342, 0.0119], ["C", 0.9967, 0.3333, 0.013], ["Si", 0.1664, 0.6676, 0.0552], ["Si", 0.3338, 0.0014, 0.0536], ["Si", 0.1665, 0.1666, 0.0541], ["Si", 0.3329, 0.5, 0.0549], ["Si", 0.4995, 0.8328, 0.0548], ["Si", 0.4996, 0.333, 0.0544], ["Si", 0.6669, 0.6668, 0.0549], ["Si", 0.8329, 0.0002, 0.0541], ["Si", 0.665, 0.1654, 0.0542], ["Si", 0.8326, 0.4996, 0.0552], ["Si", 0.9992, 0.8338, 0.0539], ["Si", 0.9992, 0.3328, 0.0545], ["C", 0.1667, 0.5, 0.0684], ["C", 0.3333, 0.8333, 0.0684], ["C", 0.1667, 1.0, 0.0684], ["C", 0.3333, 0.3333, 0.0684], ["C", 0.5, 0.6667, 0.0684], ["C", 0.5, 0.1667, 0.0684], ["C", 0.6667, 0.5, 0.0684], ["C", 0.8333, 0.8333, 0.0684], ["C", 0.6667, 1.0, 0.0684], ["C", 0.8333, 0.3333, 0.0684], ["C", 0.0, 0.6667, 0.0684], ["C", 0.0, 0.1667, 0.0684], ["Si", 0.1667, 0.5, 0.1096], ["Si", 0.3333, 0.8333, 0.1096], ["Si", 0.1667, 1.0, 0.1096], ["Si", 0.3333, 0.3333, 0.1096], ["Si", 0.5, 0.6667, 0.1096], ["Si", 0.5, 0.1667, 0.1096], ["Si", 0.6667, 0.5, 0.1096], ["Si", 0.8333, 0.8333, 0.1096], ["Si", 0.6667, 1.0, 0.1096], ["Si", 0.8333, 0.3333, 0.1096], ["Si", 0.0, 0.6667, 0.1096], ["Si", 0.0, 0.1667, 0.1096], ["C", 0.1667, 0.6667, 0.1233], ["C", 0.3333, 0.0, 0.1233], ["C", 0.1667, 0.1667, 0.1233], ["C", 0.3333, 0.5, 0.1233], ["C", 0.5, 0.8333, 0.1233], ["C", 0.5, 0.3333, 0.1233], ["C", 0.6667, 0.6667, 0.1233], ["C", 0.8333, 0.0, 0.1233], ["C", 0.6667, 0.1667, 0.1233], ["C", 0.8333, 0.5, 0.1233], ["C", 0.0, 0.8333, 0.1233], ["C", 0.0, 0.3333, 0.1233], ["Si", 0.1667, 0.6667, 0.1644], ["Si", 0.3333, 0.0, 0.1644], ["Si", 0.1667, 0.1667, 0.1644], ["Si", 0.3333, 0.5, 0.1644], ["Si", 0.5, 0.8333, 0.1644], ["Si", 0.5, 0.3333, 0.1644], ["Si", 0.6667, 0.6667, 0.1644], ["Si", 0.8333, 0.0, 0.1644], ["Si", 0.6667, 0.1667, 0.1644], ["Si", 0.8333, 0.5, 0.1644], ["Si", 0.0, 0.8333, 0.1644], ["Si", 0.0, 0.3333, 0.1644], ["C", 1.0, 0.5, 0.178], ["C", 0.1667, 0.8333, 0.178], ["C", 0.0, 0.0, 0.178], ["C", 0.1667, 0.3333, 0.178], ["C", 0.3333, 0.6667, 0.178], ["C", 0.3333, 0.1667, 0.178], ["C", 0.5, 0.5, 0.178], ["C", 0.6667, 0.8333, 0.178], ["C", 0.5, 1.0, 0.178], ["C", 0.6667, 0.3333, 0.178], ["C", 0.8333, 0.6667, 0.178], ["C", 0.8333, 0.1667, 0.178], ["Si", 1.0, 0.5, 0.2192], ["Si", 0.1667, 0.8333, 0.2192], ["Si", 0.0, 0.0, 0.2192], ["Si", 0.1667, 0.3333, 0.2192], ["Si", 0.3333, 0.6667, 0.2192], ["Si", 0.3333, 0.1667, 0.2192], ["Si", 0.5, 0.5, 0.2192], ["Si", 0.6667, 0.8333, 0.2192], ["Si", 0.5, 1.0, 0.2192], ["Si", 0.6667, 0.3333, 0.2192], ["Si", 0.8333, 0.6667, 0.2192], ["Si", 0.8333, 0.1667, 0.2192], ["C", 0.1667, 0.6667, 0.2329], ["C", 0.3333, 0.0, 0.2329], ["C", 0.1667, 0.1667, 0.2329], ["C", 0.3333, 0.5, 0.2329], ["C", 0.5, 0.8333, 0.2329], ["C", 0.5, 0.3333, 0.2329], ["C", 0.6667, 0.6667, 0.2329], ["C", 0.8333, 0.0, 0.2329], ["C", 0.6667, 0.1667, 0.2329], ["C", 0.8333, 0.5, 0.2329], ["C", 0.0, 0.8333, 0.2329], ["C", 0.0, 0.3333, 0.2329], ["H", 0.1667, 0.6667, 0.2562], ["H", 0.3333, 0.0, 0.2562], ["H", 0.1667, 0.1667, 0.2562], ["H", 0.3333, 0.5, 0.2562], ["H", 0.5, 0.8333, 0.2562], ["H", 0.5, 0.3333, 0.2562], ["H", 0.6667, 0.6667, 0.2562], ["H", 0.8333, 0.0, 0.2562], ["H", 0.6667, 0.1667, 0.2562], ["H", 0.8333, 0.5, 0.2562], ["H", 0.0, 0.8333, 0.2562], ["H", 0.0, 0.3333, 0.2562], ["Sr", 0.1942, 0.6344, 0.6683], ["O", 0.1758, 0.3376, 0.631], ["Hf", 0.7903, 0.9505, 0.747], ["O", 0.624, 0.8806, 0.9044], ["O", 0.8911, 0.277, 0.7872], ["O", 0.4053, 0.463, 0.7766], ["Hf", 0.5082, 0.91, 0.8737], ["O", 0.709, 0.4129, 0.901], ["O", 0.9253, 0.8601, 0.8436], ["O", 0.3547, 0.8827, 0.6911], ["Hf", 0.1681, 0.2042, 0.6618], ["Sr", 0.2085, 0.5186, 0.8786], ["O", 0.8868, 0.8204, 0.7539], ["O", 0.8135, 0.1712, 0.9636], ["Hf", 0.3337, 0.3764, 0.9379], ["Hf", 0.8328, 0.9973, 0.6625], ["O", 0.6642, 0.0312, 0.7319], ["O", 0.8149, 0.636, 0.9641], ["O", 0.6608, 0.4815, 0.7513], ["Sr", 0.8157, 0.318, 0.6653], ["O", 0.2132, 0.279, 0.9015], ["Hf", 0.0809, 0.9843, 0.7264], ["O", 0.6771, 0.3413, 0.9641], ["Hf", 0.5358, 0.6814, 0.6581], ["O", 0.3056, 0.6613, 0.9647], ["O", 0.4923, 0.0123, 0.6326], ["Hf", 0.162, 0.7138, 0.7614], ["O", 0.6537, 0.8133, 0.9642], ["O", 0.3219, 0.8795, 0.786], ["O", 0.5983, 0.7628, 0.7414], ["Sr", 0.1504, 0.2801, 0.7795], ["O", 0.6338, 0.8842, 0.6804], ["O", 0.4079, 0.57, 0.9168], ["O", 0.7522, 0.4658, 0.8175], ["O", 0.1666, 0.5904, 0.7965], ["O", 0.3147, 0.7007, 0.7411], ["O", 0.0819, 0.788, 0.7285], ["Sr", 0.8471, 0.8262, 0.9338], ["O", 0.3694, 0.7542, 0.8449], ["O", 0.497, 0.5041, 0.9651], ["Sr", 0.7266, 0.2704, 0.7472], ["O", 0.7983, 0.9591, 0.7911], ["O", 0.3681, 0.6721, 0.632], ["O", 0.8116, 0.6592, 0.6306], ["O", 0.3373, 0.1819, 0.6338], ["O", 0.689, 0.8384, 0.6302], ["Hf", 0.3686, 0.0283, 0.6635], ["O", 0.3239, 0.7705, 0.9088], ["O", 0.6654, 0.6524, 0.8051], ["O", 0.3975, 0.2696, 0.8189], ["O", 0.3454, 0.3436, 0.682], ["Sr", 0.863, 0.631, 0.8687], ["O", 0.9987, 0.5021, 0.6339], ["Hf", 0.8507, 0.1406, 0.8212], ["Sr", 0.4696, 0.7107, 0.7913], ["O", 0.3431, 0.2027, 0.961], ["O", 0.1732, 0.3467, 0.9636], ["O", 0.8839, 0.3222, 0.8418], ["Hf", 0.8566, 0.6191, 0.7352], ["O", 0.9465, 0.5304, 0.7595], ["Sr", 0.9761, 0.2226, 0.9291], ["Hf", 0.8325, 0.486, 0.9362], ["O", 0.8961, 0.9066, 0.697], ["Hf", 0.4891, 0.8382, 0.715], ["Sr", 0.5053, 0.1431, 0.9337], ["Sr", 0.4603, 0.5051, 0.7252], ["O", 0.0013, 0.0108, 0.6344], ["O", 0.0479, 0.1803, 0.8263], ["O", 0.4923, 0.9567, 0.9626], ["O", 0.8169, 0.1397, 0.6323], ["Hf", 0.531, 0.3825, 0.6606], ["O", 0.0007, 0.5226, 0.9662], ["O", 0.1903, 0.041, 0.6868], ["O", 0.1653, 0.8318, 0.9635], ["O", 0.4007, 0.6448, 0.6908], ["O", 0.987, 0.1889, 0.6783], ["O", 0.0499, 0.6086, 0.8467], ["O", 0.5315, 0.2135, 0.6811], ["Hf", 0.2089, 0.7759, 0.8259], ["O", 0.4972, 0.5059, 0.6296], ["O", 0.9947, 0.0184, 0.9621], ["O", 0.6201, 0.5737, 0.6809], ["Hf", 0.5642, 0.4328, 0.793], ["O", 0.8666, 0.529, 0.6989], ["Sr", 0.1749, 0.1143, 0.8586], ["Hf", 0.4849, 0.7643, 0.9371], ["Hf", 0.8692, 0.8058, 0.8036], ["O", 0.2199, 0.0827, 0.7621], ["O", 0.9985, 0.1094, 0.7402], ["Hf", 0.3485, 0.0875, 0.7939], ["O", 0.5457, 0.2228, 0.781], ["O", 0.0237, 0.4766, 0.9147], ["O", 0.4766, 0.0656, 0.8843], ["O", 0.1885, 0.8511, 0.6354], ["O", 0.6583, 0.3477, 0.6312], ["O", 0.6586, 0.0282, 0.8435], ["O", 0.0262, 0.7431, 0.7977], ["Hf", 0.1482, 0.6819, 0.9358], ["Hf", 0.9406, 0.473, 0.8097], ["O", 0.2661, 0.9806, 0.8332], ["Sr", 0.9662, 0.7588, 0.6668], ["Sr", 0.6362, 0.2639, 0.8554], ["O", 0.9732, 0.692, 0.9167]]}, "structure_after_r2scan": {"lattice_angstrom": [[9.228, 5.328, 0.0], [-9.228, 5.328, 0.0], [0.0, 0.0, 45.954]], "sites_fractional": [["Si", 0.0006, 0.5004, 0.5985], ["Si", 0.1724, 0.8345, 0.5992], ["Si", 0.0014, 0.9982, 0.5971], ["Si", 0.1678, 0.334, 0.5966], ["Si", 0.342, 0.6675, 0.5968], ["Si", 0.3351, 0.1676, 0.5966], ["Si", 0.4994, 0.499, 0.5936], ["Si", 0.6714, 0.8333, 0.5941], ["Si", 0.502, 0.0018, 0.5971], ["Si", 0.6688, 0.3362, 0.5956], ["Si", 0.8298, 0.6638, 0.5966], ["Si", 0.8319, 0.1618, 0.5967], ["C", 0.1713, 0.6674, 0.585], ["C", 0.3344, 0.0008, 0.5836], ["C", 0.1675, 0.1657, 0.5836], ["C", 0.3327, 0.499, 0.5819], ["C", 0.504, 0.8362, 0.5828], ["C", 0.5, 0.3319, 0.5822], ["C", 0.6659, 0.6654, 0.5812], ["C", 0.8378, 0.0001, 0.5823], ["C", 0.6684, 0.1674, 0.5832], ["C", 0.8361, 0.5007, 0.5827], ["C", 0.0032, 0.8325, 0.5845], ["C", 0.9993, 0.3322, 0.5841], ["Si", 0.1673, 0.6669, 0.5426], ["Si", 0.333, 0.9999, 0.542], ["Si", 0.1666, 0.166, 0.5419], ["Si", 0.3327, 0.4999, 0.5412], ["Si", 0.5003, 0.8339, 0.5416], ["Si", 0.4997, 0.3326, 0.5412], ["Si", 0.6665, 0.6663, 0.5409], ["Si", 0.8346, 0.0002, 0.5413], ["Si", 0.6671, 0.1668, 0.5418], ["Si", 0.8342, 0.5001, 0.5418], ["Si", 0.001, 0.8332, 0.5424], ["Si", 0.9995, 0.3332, 0.5423], ["C", 0.1667, 0.5, 0.528], ["C", 0.3333, 0.8333, 0.528], ["C", 0.1667, 1.0, 0.528], ["C", 0.3333, 0.3333, 0.528], ["C", 0.5, 0.6667, 0.528], ["C", 0.5, 0.1667, 0.528], ["C", 0.6667, 0.5, 0.528], ["C", 0.8333, 0.8333, 0.528], ["C", 0.6667, 1.0, 0.528], ["C", 0.8333, 0.3333, 0.528], ["C", 0.0, 0.6667, 0.528], ["C", 0.0, 0.1667, 0.528], ["Si", 0.1667, 0.5, 0.4868], ["Si", 0.3333, 0.8333, 0.4868], ["Si", 0.1667, 1.0, 0.4868], ["Si", 0.3333, 0.3333, 0.4868], ["Si", 0.5, 0.6667, 0.4868], ["Si", 0.5, 0.1667, 0.4868], ["Si", 0.6667, 0.5, 0.4868], ["Si", 0.8333, 0.8333, 0.4868], ["Si", 0.6667, 1.0, 0.4868], ["Si", 0.8333, 0.3333, 0.4868], ["Si", 0.0, 0.6667, 0.4868], ["Si", 0.0, 0.1667, 0.4868], ["C", 0.1667, 0.6667, 0.473], ["C", 0.3333, 0.0, 0.473], ["C", 0.1667, 0.1667, 0.473], ["C", 0.3333, 0.5, 0.473], ["C", 0.5, 0.8333, 0.473], ["C", 0.5, 0.3333, 0.473], ["C", 0.6667, 0.6667, 0.473], ["C", 0.8333, 0.0, 0.473], ["C", 0.6667, 0.1667, 0.473], ["C", 0.8333, 0.5, 0.473], ["C", 0.0, 0.8333, 0.473], ["C", 0.0, 0.3333, 0.473], ["Si", 0.1667, 0.6667, 0.432], ["Si", 0.3333, 0.0, 0.432], ["Si", 0.1667, 0.1667, 0.432], ["Si", 0.3333, 0.5, 0.432], ["Si", 0.5, 0.8333, 0.432], ["Si", 0.5, 0.3333, 0.432], ["Si", 0.6667, 0.6667, 0.432], ["Si", 0.8333, 0.0, 0.432], ["Si", 0.6667, 0.1667, 0.432], ["Si", 0.8333, 0.5, 0.432], ["Si", 0.0, 0.8333, 0.432], ["Si", 0.0, 0.3333, 0.432], ["C", 1.0, 0.5, 0.4184], ["C", 0.1667, 0.8333, 0.4184], ["C", 0.0, 0.0, 0.4184], ["C", 0.1667, 0.3333, 0.4184], ["C", 0.3333, 0.6667, 0.4184], ["C", 0.3333, 0.1667, 0.4184], ["C", 0.5, 0.5, 0.4184], ["C", 0.6667, 0.8333, 0.4184], ["C", 0.5, 1.0, 0.4184], ["C", 0.6667, 0.3333, 0.4184], ["C", 0.8333, 0.6667, 0.4184], ["C", 0.8333, 0.1667, 0.4184], ["Si", 1.0, 0.5, 0.3772], ["Si", 0.1667, 0.8333, 0.3772], ["Si", 0.0, 0.0, 0.3772], ["Si", 0.1667, 0.3333, 0.3772], ["Si", 0.3333, 0.6667, 0.3772], ["Si", 0.3333, 0.1667, 0.3772], ["Si", 0.5, 0.5, 0.3772], ["Si", 0.6667, 0.8333, 0.3772], ["Si", 0.5, 1.0, 0.3772], ["Si", 0.6667, 0.3333, 0.3772], ["Si", 0.8333, 0.6667, 0.3772], ["Si", 0.8333, 0.1667, 0.3772], ["C", 0.1667, 0.6667, 0.3635], ["C", 0.3333, 0.0, 0.3635], ["C", 0.1667, 0.1667, 0.3635], ["C", 0.3333, 0.5, 0.3635], ["C", 0.5, 0.8333, 0.3635], ["C", 0.5, 0.3333, 0.3635], ["C", 0.6667, 0.6667, 0.3635], ["C", 0.8333, 0.0, 0.3635], ["C", 0.6667, 0.1667, 0.3635], ["C", 0.8333, 0.5, 0.3635], ["C", 0.0, 0.8333, 0.3635], ["C", 0.0, 0.3333, 0.3635], ["H", 0.1667, 0.6667, 0.3402], ["H", 0.3333, 0.0, 0.3402], ["H", 0.1667, 0.1667, 0.3402], ["H", 0.3333, 0.5, 0.3402], ["H", 0.5, 0.8333, 0.3402], ["H", 0.5, 0.3333, 0.3402], ["H", 0.6667, 0.6667, 0.3402], ["H", 0.8333, 0.0, 0.3402], ["H", 0.6667, 0.1667, 0.3402], ["H", 0.8333, 0.5, 0.3402], ["H", 0.0, 0.8333, 0.3402], ["H", 0.0, 0.3333, 0.3402], ["Si", 0.0005, 0.5029, 0.0021], ["Si", 0.1655, 0.8343, 0.9987], ["Si", 0.9977, 0.0047, 0.9978], ["Si", 0.1645, 0.3334, 0.0004], ["Si", 0.3289, 0.6655, 0.0014], ["Si", 0.3352, 0.1693, 0.9989], ["Si", 0.4981, 0.5032, 1.0], ["Si", 0.6649, 0.8309, 0.9997], ["Si", 0.4969, 0.9924, 0.9993], ["Si", 0.667, 0.3342, 0.0004], ["Si", 0.8293, 0.6605, 0.9995], ["Si", 0.825, 0.1672, 0.9986], ["C", 0.1662, 0.6695, 0.0145], ["C", 0.3319, 0.0009, 0.0124], ["C", 0.1669, 0.1673, 0.0127], ["C", 0.3304, 0.4995, 0.0139], ["C", 0.4982, 0.8287, 0.0141], ["C", 0.4998, 0.3362, 0.0129], ["C", 0.6661, 0.6654, 0.0135], ["C", 0.8301, 0.001, 0.0125], ["C", 0.6606, 0.1647, 0.0137], ["C", 0.8326, 0.4989, 0.0146], ["C", 0.9969, 0.8338, 0.0115], ["C", 0.9977, 0.3327, 0.0131], ["Si", 0.1669, 0.6676, 0.0552], ["Si", 0.333, 0.0004, 0.054], ["Si", 0.1666, 0.1663, 0.0543], ["Si", 0.3329, 0.4999, 0.055], ["Si", 0.5, 0.8325, 0.0548], ["Si", 0.4999, 0.3337, 0.0544], ["Si", 0.6667, 0.6664, 0.0546], ["Si", 0.8325, 0.0001, 0.054], ["Si", 0.6654, 0.166, 0.0545], ["Si", 0.833, 0.4998, 0.0552], ["Si", 0.9993, 0.8335, 0.0537], ["Si", 0.9994, 0.3327, 0.0546], ["C", 0.1667, 0.5, 0.0684], ["C", 0.3333, 0.8333, 0.0684], ["C", 0.1667, 1.0, 0.0684], ["C", 0.3333, 0.3333, 0.0684], ["C", 0.5, 0.6667, 0.0684], ["C", 0.5, 0.1667, 0.0684], ["C", 0.6667, 0.5, 0.0684], ["C", 0.8333, 0.8333, 0.0684], ["C", 0.6667, 1.0, 0.0684], ["C", 0.8333, 0.3333, 0.0684], ["C", 0.0, 0.6667, 0.0684], ["C", 0.0, 0.1667, 0.0684], ["Si", 0.1667, 0.5, 0.1096], ["Si", 0.3333, 0.8333, 0.1096], ["Si", 0.1667, 1.0, 0.1096], ["Si", 0.3333, 0.3333, 0.1096], ["Si", 0.5, 0.6667, 0.1096], ["Si", 0.5, 0.1667, 0.1096], ["Si", 0.6667, 0.5, 0.1096], ["Si", 0.8333, 0.8333, 0.1096], ["Si", 0.6667, 1.0, 0.1096], ["Si", 0.8333, 0.3333, 0.1096], ["Si", 0.0, 0.6667, 0.1096], ["Si", 0.0, 0.1667, 0.1096], ["C", 0.1667, 0.6667, 0.1233], ["C", 0.3333, 0.0, 0.1233], ["C", 0.1667, 0.1667, 0.1233], ["C", 0.3333, 0.5, 0.1233], ["C", 0.5, 0.8333, 0.1233], ["C", 0.5, 0.3333, 0.1233], ["C", 0.6667, 0.6667, 0.1233], ["C", 0.8333, 0.0, 0.1233], ["C", 0.6667, 0.1667, 0.1233], ["C", 0.8333, 0.5, 0.1233], ["C", 0.0, 0.8333, 0.1233], ["C", 0.0, 0.3333, 0.1233], ["Si", 0.1667, 0.6667, 0.1644], ["Si", 0.3333, 0.0, 0.1644], ["Si", 0.1667, 0.1667, 0.1644], ["Si", 0.3333, 0.5, 0.1644], ["Si", 0.5, 0.8333, 0.1644], ["Si", 0.5, 0.3333, 0.1644], ["Si", 0.6667, 0.6667, 0.1644], ["Si", 0.8333, 0.0, 0.1644], ["Si", 0.6667, 0.1667, 0.1644], ["Si", 0.8333, 0.5, 0.1644], ["Si", 0.0, 0.8333, 0.1644], ["Si", 0.0, 0.3333, 0.1644], ["C", 1.0, 0.5, 0.178], ["C", 0.1667, 0.8333, 0.178], ["C", 0.0, 0.0, 0.178], ["C", 0.1667, 0.3333, 0.178], ["C", 0.3333, 0.6667, 0.178], ["C", 0.3333, 0.1667, 0.178], ["C", 0.5, 0.5, 0.178], ["C", 0.6667, 0.8333, 0.178], ["C", 0.5, 1.0, 0.178], ["C", 0.6667, 0.3333, 0.178], ["C", 0.8333, 0.6667, 0.178], ["C", 0.8333, 0.1667, 0.178], ["Si", 1.0, 0.5, 0.2192], ["Si", 0.1667, 0.8333, 0.2192], ["Si", 0.0, 0.0, 0.2192], ["Si", 0.1667, 0.3333, 0.2192], ["Si", 0.3333, 0.6667, 0.2192], ["Si", 0.3333, 0.1667, 0.2192], ["Si", 0.5, 0.5, 0.2192], ["Si", 0.6667, 0.8333, 0.2192], ["Si", 0.5, 1.0, 0.2192], ["Si", 0.6667, 0.3333, 0.2192], ["Si", 0.8333, 0.6667, 0.2192], ["Si", 0.8333, 0.1667, 0.2192], ["C", 0.1667, 0.6667, 0.2329], ["C", 0.3333, 0.0, 0.2329], ["C", 0.1667, 0.1667, 0.2329], ["C", 0.3333, 0.5, 0.2329], ["C", 0.5, 0.8333, 0.2329], ["C", 0.5, 0.3333, 0.2329], ["C", 0.6667, 0.6667, 0.2329], ["C", 0.8333, 0.0, 0.2329], ["C", 0.6667, 0.1667, 0.2329], ["C", 0.8333, 0.5, 0.2329], ["C", 0.0, 0.8333, 0.2329], ["C", 0.0, 0.3333, 0.2329], ["H", 0.1667, 0.6667, 0.2562], ["H", 0.3333, 0.0, 0.2562], ["H", 0.1667, 0.1667, 0.2562], ["H", 0.3333, 0.5, 0.2562], ["H", 0.5, 0.8333, 0.2562], ["H", 0.5, 0.3333, 0.2562], ["H", 0.6667, 0.6667, 0.2562], ["H", 0.8333, 0.0, 0.2562], ["H", 0.6667, 0.1667, 0.2562], ["H", 0.8333, 0.5, 0.2562], ["H", 0.0, 0.8333, 0.2562], ["H", 0.0, 0.3333, 0.2562], ["Sr", 0.1963, 0.6205, 0.6685], ["O", 0.174, 0.3302, 0.6321], ["Hf", 0.807, 0.9272, 0.7418], ["O", 0.6344, 0.816, 0.9048], ["O", 0.9043, 0.2529, 0.7883], ["O", 0.4322, 0.4521, 0.7773], ["Hf", 0.5295, 0.8714, 0.8763], ["O", 0.7257, 0.3906, 0.9016], ["O", 0.9398, 0.8441, 0.8439], ["O", 0.366, 0.873, 0.6914], ["Hf", 0.1684, 0.1933, 0.662], ["Sr", 0.2059, 0.4923, 0.878], ["O", 0.9031, 0.7995, 0.7545], ["O", 0.814, 0.1795, 0.9639], ["Hf", 0.3175, 0.3333, 0.9384], ["Hf", 0.8327, 0.9938, 0.6609], ["O", 0.6759, 0.0113, 0.7322], ["O", 0.8178, 0.6357, 0.9637], ["O", 0.6798, 0.4592, 0.7521], ["Sr", 0.8176, 0.3168, 0.6648], ["O", 0.1902, 0.2249, 0.9046], ["Hf", 0.1008, 0.9691, 0.7279], ["O", 0.6796, 0.3471, 0.9646], ["Hf", 0.5396, 0.6701, 0.6573], ["O", 0.3157, 0.657, 0.9646], ["O", 0.4944, 0.0055, 0.6325], ["Hf", 0.1785, 0.696, 0.7633], ["O", 0.6574, 0.8097, 0.964], ["O", 0.3415, 0.8599, 0.7881], ["O", 0.6116, 0.7426, 0.7402], ["Sr", 0.1771, 0.265, 0.7804], ["O", 0.6436, 0.8686, 0.6812], ["O", 0.4016, 0.5114, 0.9121], ["O", 0.7671, 0.4315, 0.8193], ["O", 0.1802, 0.5697, 0.7985], ["O", 0.334, 0.6867, 0.7432], ["O", 0.1024, 0.7727, 0.7304], ["Sr", 0.8636, 0.8286, 0.9332], ["O", 0.3845, 0.7304, 0.8462], ["O", 0.4824, 0.5111, 0.9638], ["Sr", 0.7467, 0.2496, 0.7488], ["O", 0.8055, 0.9326, 0.7894], ["O", 0.3719, 0.6679, 0.6323], ["O", 0.8101, 0.6592, 0.6308], ["O", 0.3364, 0.1746, 0.634], ["O", 0.6866, 0.8349, 0.63], ["Hf", 0.369, 0.0139, 0.6636], ["O", 0.343, 0.7353, 0.9091], ["O", 0.6923, 0.629, 0.807], ["O", 0.4098, 0.2513, 0.8181], ["O", 0.3427, 0.33, 0.6829], ["Sr", 0.8658, 0.6097, 0.8681], ["O", 0.9987, 0.5011, 0.6341], ["Hf", 0.8661, 0.1076, 0.8203], ["Sr", 0.5015, 0.7023, 0.7911], ["O", 0.3505, 0.1913, 0.9623], ["O", 0.1715, 0.3364, 0.9637], ["O", 0.9152, 0.2953, 0.8433], ["Hf", 0.8768, 0.6023, 0.7367], ["O", 0.9654, 0.5114, 0.7606], ["Sr", 0.9698, 0.2105, 0.9293], ["Hf", 0.8428, 0.4849, 0.9374], ["O", 0.8981, 0.895, 0.7013], ["Hf", 0.497, 0.8217, 0.7152], ["Sr", 0.5287, 0.1418, 0.9344], ["Sr", 0.4764, 0.4903, 0.7252], ["O", 0.0003, 0.003, 0.6346], ["O", 0.0613, 0.1428, 0.8243], ["O", 0.4912, 0.9671, 0.9649], ["O", 0.8182, 0.1361, 0.6325], ["Hf", 0.5253, 0.3666, 0.6598], ["O", 0.0074, 0.5208, 0.9663], ["O", 0.1918, 0.0257, 0.6869], ["O", 0.168, 0.8235, 0.9631], ["O", 0.4068, 0.6311, 0.6908], ["O", 0.987, 0.1761, 0.6794], ["O", 0.0617, 0.591, 0.8477], ["O", 0.5305, 0.2019, 0.6809], ["Hf", 0.2274, 0.7568, 0.8274], ["O", 0.4945, 0.4954, 0.6295], ["O", 0.9969, 0.0208, 0.9626], ["O", 0.6224, 0.5572, 0.6801], ["Hf", 0.5843, 0.4113, 0.7936], ["O", 0.8891, 0.5255, 0.699], ["Sr", 0.1736, 0.0779, 0.8601], ["Hf", 0.4848, 0.6914, 0.9369], ["Hf", 0.8887, 0.7947, 0.8032], ["O", 0.2418, 0.0632, 0.7627], ["O", 0.0215, 0.0935, 0.7428], ["Hf", 0.3667, 0.0679, 0.7954], ["O", 0.5644, 0.1992, 0.7826], ["O", 0.0425, 0.4723, 0.9158], ["O", 0.5142, 0.0352, 0.8878], ["O", 0.189, 0.8455, 0.6357], ["O", 0.6598, 0.3417, 0.6311], ["O", 0.6862, 0.9966, 0.8461], ["O", 0.0496, 0.7362, 0.7981], ["Hf", 0.1642, 0.6745, 0.9359], ["Hf", 0.9579, 0.4446, 0.8117], ["O", 0.289, 0.9632, 0.8354], ["Sr", 0.9644, 0.7488, 0.667], ["Sr", 0.6622, 0.2307, 0.8575], ["O", 0.9807, 0.6826, 0.9161]]}, "definitions": "The barrier for holes is the channel's valence edge less the insulator's, and that for electrons is the insulator's conduction edge less the channel's. By our own rule, the glass's valence edge passes over one filled level for every 20 anions, which in oxides usually puts it 0.2 to 0.7 eV under the highest, and with nitrogen can put it further. Its conduction edge passes over up to as many empty levels that are spread over fewer than ten atoms.", "run_times": ["r²SCAN and HSE06 on the channel's crystal (8 atoms): 8 s on 16 vCPUs (Intel Xeon).", "melt, quench and vibrations of the glass with PET-MAD, 6 runs (104 atoms): 1,737 to 2,028 s each on 4 vCPUs (AMD EPYC).", "r²SCAN relaxation of the glass in the DFT code, 6 runs (104 atoms): 332 to 779 s each on 16 vCPUs (Intel Xeon).", "levels of the glass in the DFT code, once with HSE06 and twice with dielectric-dependent PBE0, 6 runs (104 atoms): 710 to 1,059 s each on 16 vCPUs (Intel Xeon).", "melt and quench of the insulator on the channel with PET-MAD, 10 runs (271 atoms): 1,146 to 1,581 s each on 16 vCPUs (AMD EPYC).", "r²SCAN relaxation of the stack in the DFT code, 10 runs (367 atoms): 189 to 1,115 s each on 16 vCPUs (Intel Xeon)."]}